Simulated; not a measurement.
{"material": "Al(111) on Si-ended La₂SiO₅(010) (X1 oxyorthosilicate structure)", "family": "metal films on ceramics with which they would react", "design": {"metal": "Al(111)", "substrate": "La2SiO5(010):Si"}, "interface": "Al(111) on Si-ended La₂SiO₅(010) (X1 oxyorthosilicate structure)", "metal_structure": "fcc", "model": "A clean film on a clean face, at 0 K. It is strained to a common cell with at least six of its atoms to a layer, and never to a smaller one or a multiple of that, even where the two lattices match, so it usually meets the face at many different sites. The work of adhesion is the work to part them, or twice the metal's surface energy if that is less. The contact angle follows from it by the Young–Dupré equation.", "method": "r²SCAN+rVV10 with PAW at 450 eV, in the DFT code. The learned potential PET-MAD searched for the face's reconstruction and the film's placing, and DFT relaxed the lowest that it found, with the ceramic's lower half held and the film's outer layers rigid. There is no dipole correction. Each material's crystal and surface energy, and an insulator's band edges, were calculated once beforehand, and aren't among this design's timed runs.", "check_against_measurements": {"summary": "This method failed its check. On 45 pairs that would react, changes in the work of adhesion were 1.3 J/m² from those of liquid drops, mostly read at second hand, where 0.45 was allowed and predicting none gives 0.94. Under half of the large changes had the right sign. The drops' works were divided by 0.78, for temperature. A real drop lies on the products of its reaction, while this film lies on the unreacted crystal. The angle was not scored, and the height and any barrier are unchecked.", "properties": {}}, "known_limit": "The work to part is the strained film's, while the metal's surface energy is the unstrained one. The contact angle, the cap on the work of adhesion and any interface energy therefore mix the two, and may be biased where the strain changes the film's area by over 5%, as it does in this cell. The size of that bias wasn't calculated.", "warnings": ["This face's ending names its highest atoms, or an ionic crystal's highest cation, which needn't make up its whole outer plane."], "work_of_adhesion_J_per_m2": 0.83, "work_to_part_J_per_m2": 0.83, "work_to_part_before_sides_relax_J_per_m2": 1.41, "work_to_part_by_PET_MAD_J_per_m2": 0.8, "given_back_as_sides_relax_J_per_m2": {"film": 0.16, "ceramic": 0.42}, "contact_angle_degrees": 101, "metal_surface_energy_J_per_m2": 1.03, "ceramic_surface_energy_mean_of_both_faces_J_per_m2": 1.41, "first_layer_above_highest_ceramic_atom_angstrom": 2.08, "first_layer_to_nearest_ceramic_atom": {"Al–La": {"least_angstrom": 3.4, "mean_angstrom": 3.91, "film_atoms": 10, "film_atoms_near_the_least": 5, "near_means_within_angstrom": 0.35}, "Al–O": {"least_angstrom": 1.88, "mean_angstrom": 3.02, "film_atoms": 10, "film_atoms_near_the_least": 3, "near_means_within_angstrom": 0.35}, "Al–Si": {"least_angstrom": 2.99, "mean_angstrom": 4.04, "film_atoms": 10, "film_atoms_near_the_least": 3, "near_means_within_angstrom": 0.35}}, "in_the_top_angstrom_of_a_cell_of_the_bare_face": "4 O and 1 Si", "area_angstrom2": 61.9, "film_principal_strains": [-0.0454, -0.0588], "angle_as_laid_between_film_shortest_in_plane_bond_and_face_shortest_repeat_degrees": 19.3, "k_mesh": [4, 3, 1], "electron_barrier_with_HSE06_edges_eV": 1.3, "ceramic_HSE06_gap_on_its_mesh_eV": 6.28, "barrier_range_over_the_middle_atoms_eV": 0.6, "barrier_definition": "The bulk's HSE06 conduction edge, lined up on the electrostatic potential at the slab's middle atoms, less the slab's r²SCAN+rVV10 Fermi level. The range is the span of those atoms' line-ups. That span is between single sites of a thin, relaxed slab, and isn't the mean's error. In 173 test designs the innermost atoms alone moved the mean by at most about 0.25 eV.", "bulk_HSE06_and_r2SCAN_edges_seconds_on_16_CPUs": 377, "crystals": ["La₂SiO₅ is indexed in P21/c, with a = 9.288 Å, b = 7.463 Å, c = 7.031 Å, β = 108.5°, as DFT relaxed it. It started from the Materials Project's entry mp-5152, which PET-MAD relaxed first."], "structure_relaxed_by_PET_MAD": {"cell_angstrom": [[7.031, 0.0, 0.0], [-2.953, 8.806, 0.0], [0.0, 0.0, 34.803]], "elements": ["La", "O", "O", "La", "O", "O", "La", "O", "O", "La", "Si", "O", "O", "O", "O", "Si", "La", "O", "O", "La", "O", "O", "La", "O", "O", "La", "Si", "O", "O", "O", "O", "Si", "La", "O", "O", "La", "O", "O", "La", "O", "O", "La", "Si", "O", "O", "O", "O", "Si", "La", "O", "O", "La", "O", "O", "La", "O", "O", "La", "Si", "O", "O", "O", "O", "Si", "Al", "Al", "Al", "Al", "Al", "Al", "Al", "Al", "Al", "Al", "Al", "Al", "Al", "Al", "Al", "Al", "Al", "Al", "Al", "Al", "Al", "Al", "Al", "Al", "Al", "Al", "Al", "Al", "Al", "Al", "Al", "Al", "Al", "Al", "Al", "Al", "Al", "Al", "Al", "Al"], "positions_angstrom": [[0.23, 4.058, 5.5], [2.552, 3.244, 5.532], [-1.67, 5.214, 5.526], [2.354, 1.111, 5.811], [1.194, 8.275, 6.487], [0.144, 1.628, 5.527], [5.957, 1.136, 7.429], [1.504, 5.578, 7.096], [-0.82, 3.433, 7.473], [3.935, 4.529, 7.015], [1.456, 7.134, 7.601], [3.751, 1.999, 7.805], [1.385, 1.006, 8.055], [2.86, 7.541, 8.376], [0.318, 7.122, 8.813], [2.566, 1.809, 8.922], [0.106, 4.657, 9.191], [4.874, 5.478, 9.228], [2.184, 3.332, 9.354], [-1.948, 7.829, 9.542], [6.316, 0.836, 10.131], [2.873, 0.88, 10.206], [1.556, 7.848, 10.911], [-1.085, 3.371, 11.02], [1.389, 5.478, 11.103], [3.622, 4.504, 10.999], [6.129, 1.794, 11.424], [3.756, 7.014, 11.508], [-0.803, 7.628, 11.762], [4.873, 1.211, 12.289], [0.327, 1.808, 12.521], [-2.058, 7.032, 12.609], [0.474, 4.356, 12.957], [2.71, 3.424, 13.007], [5.174, 5.491, 13.084], [2.546, 1.04, 13.022], [1.051, 7.962, 14.096], [-2.372, 7.976, 13.874], [6.056, 1.128, 14.664], [1.805, 5.497, 14.898], [-0.735, 3.51, 14.82], [3.979, 4.232, 14.854], [1.507, 7.045, 15.328], [3.83, 1.797, 15.204], [1.352, 1.179, 15.397], [2.738, 7.789, 16.14], [0.371, 6.861, 16.517], [2.596, 1.728, 16.251], [0.255, 4.405, 16.884], [4.918, 5.198, 16.929], [2.484, 3.226, 16.838], [-1.864, 7.466, 16.218], [-0.835, 2.122, 17.3], [2.771, 0.638, 17.473], [1.97, 7.781, 18.596], [-0.831, 3.653, 19.393], [2.011, 5.545, 18.422], [3.686, 4.212, 18.783], [-0.52, 2.123, 18.869], [4.66, 8.198, 18.384], [-0.085, 8.659, 19.825], [5.606, 1.07, 19.695], [1.109, 1.871, 19.129], [1.759, 0.407, 18.813], [6.173, 3.857, 21.276], [3.659, 2.752, 22.203], [8.015, 1.977, 22.315], [4.112, 5.456, 22.007], [8.636, 4.563, 22.178], [4.602, 8.14, 22.352], [2.099, 7.27, 22.208], [6.618, 6.33, 22.289], [2.641, 9.86, 21.569], [7.067, 8.944, 21.662], [7.604, 3.426, 24.612], [5.103, 2.53, 24.549], [9.612, 1.646, 24.608], [5.595, 5.161, 24.532], [3.105, 4.296, 24.528], [6.132, 7.822, 24.653], [3.6, 6.932, 24.603], [8.127, 6.052, 24.589], [4.118, 9.592, 24.626], [1.606, 8.711, 24.549], [9.118, 3.121, 27.0], [6.601, 2.241, 27.0], [4.084, 1.36, 27.0], [7.122, 4.882, 27.0], [4.604, 4.002, 27.0], [7.642, 7.524, 27.0], [5.125, 6.644, 27.0], [2.608, 5.763, 27.0], [5.645, 9.286, 27.0], [3.128, 8.405, 27.0], [6.109, 3.708, 29.303], [3.592, 2.828, 29.303], [8.106, 1.947, 29.303], [4.112, 5.47, 29.303], [8.626, 4.589, 29.303], [4.633, 8.111, 29.303], [2.116, 7.231, 29.303], [6.63, 6.35, 29.303], [2.636, 9.872, 29.303], [7.15, 8.992, 29.303]]}, "structure_relaxed_by_DFT": {"cell_angstrom": [[7.031, 0.0, 0.0], [-2.953, 8.806, 0.0], [0.0, 0.0, 34.803]], "elements": ["La", "O", "O", "La", "O", "O", "La", "O", "O", "La", "Si", "O", "O", "O", "O", "Si", "La", "O", "O", "La", "O", "O", "La", "O", "O", "La", "Si", "O", "O", "O", "O", "Si", "La", "O", "O", "La", "O", "O", "La", "O", "O", "La", "Si", "O", "O", "O", "O", "Si", "La", "O", "O", "La", "O", "O", "La", "O", "O", "La", "Si", "O", "O", "O", "O", "Si", "Al", "Al", "Al", "Al", "Al", "Al", "Al", "Al", "Al", "Al", "Al", "Al", "Al", "Al", "Al", "Al", "Al", "Al", "Al", "Al", "Al", "Al", "Al", "Al", "Al", "Al", "Al", "Al", "Al", "Al", "Al", "Al", "Al", "Al", "Al", "Al", "Al", "Al", "Al", "Al"], "positions_angstrom": [[0.23, 4.058, 5.5], [2.552, 3.244, 5.532], [-1.67, 5.214, 5.526], [2.354, 1.111, 5.811], [1.194, 8.275, 6.487], [0.144, 1.628, 5.527], [5.957, 1.136, 7.429], [1.504, 5.578, 7.096], [-0.82, 3.433, 7.473], [3.935, 4.529, 7.015], [1.456, 7.134, 7.601], [3.751, 1.999, 7.805], [1.385, 1.006, 8.055], [2.86, 7.541, 8.376], [0.318, 7.122, 8.813], [2.566, 1.809, 8.922], [0.106, 4.657, 9.191], [4.874, 5.478, 9.228], [2.184, 3.332, 9.354], [-1.948, 7.829, 9.542], [6.316, 0.836, 10.131], [2.873, 0.88, 10.206], [1.556, 7.848, 10.911], [-1.085, 3.371, 11.02], [1.389, 5.478, 11.103], [3.622, 4.504, 10.999], [6.129, 1.794, 11.424], [3.756, 7.014, 11.508], [-0.803, 7.628, 11.762], [4.873, 1.211, 12.289], [0.327, 1.808, 12.521], [-2.058, 7.032, 12.609], [0.474, 4.346, 12.979], [2.724, 3.41, 12.951], [5.171, 5.484, 13.07], [2.538, 1.022, 13.056], [1.128, 7.933, 13.921], [-2.342, 7.988, 13.869], [6.044, 1.121, 14.679], [1.856, 5.48, 14.793], [-0.746, 3.518, 14.804], [3.972, 4.206, 14.88], [1.499, 7.026, 15.2], [3.802, 1.761, 15.198], [1.333, 1.18, 15.362], [2.682, 7.791, 16.065], [0.292, 6.815, 16.299], [2.564, 1.707, 16.253], [0.212, 4.414, 16.92], [4.894, 5.208, 16.878], [2.45, 3.209, 16.826], [-1.922, 7.452, 16.231], [-0.882, 2.034, 17.211], [2.721, 0.582, 17.45], [1.902, 7.809, 18.552], [-0.874, 3.627, 19.277], [1.915, 5.569, 18.318], [3.6, 4.243, 18.854], [-0.588, 2.08, 18.786], [4.623, 8.164, 18.383], [-0.119, 8.703, 19.826], [5.558, 1.047, 19.65], [1.044, 1.86, 19.049], [1.709, 0.392, 18.811], [6.146, 3.82, 21.205], [3.61, 2.797, 22.037], [8.004, 1.99, 22.187], [4.124, 5.46, 21.987], [8.618, 4.579, 22.023], [4.581, 8.13, 22.215], [2.102, 7.228, 22.052], [6.614, 6.318, 22.112], [2.607, 9.869, 21.554], [7.066, 8.955, 21.68], [7.637, 3.445, 24.491], [5.148, 2.546, 24.345], [9.642, 1.659, 24.479], [5.634, 5.174, 24.421], [3.133, 4.302, 24.409], [6.17, 7.838, 24.5], [3.627, 6.936, 24.481], [8.157, 6.068, 24.44], [4.143, 9.591, 24.539], [1.64, 8.73, 24.374], [9.147, 3.14, 26.895], [6.63, 2.259, 26.895], [4.113, 1.378, 26.895], [7.15, 4.901, 26.895], [4.633, 4.02, 26.895], [7.671, 7.542, 26.895], [5.154, 6.662, 26.895], [2.636, 5.781, 26.895], [5.674, 9.304, 26.895], [3.157, 8.423, 26.895], [6.138, 3.726, 29.198], [3.621, 2.846, 29.198], [8.135, 1.965, 29.198], [4.141, 5.488, 29.198], [8.655, 4.607, 29.198], [4.662, 8.13, 29.198], [2.144, 7.249, 29.198], [6.658, 6.368, 29.198], [2.665, 9.891, 29.198], [7.179, 9.01, 29.198]]}, "notes_on_the_results": {"warnings": ["By PET-MAD's energies of known phases, these two would react, by 0.22 eV an atom. This is their contact before any new phase has grown."]}, "run_times": ["search of a film's placings with PET-MAD (104 atoms): 125 s on 16 vCPUs (AMD EPYC).", "r²SCAN+rVV10 relaxation of a slab, 5 runs (40 to 104 atoms): 35 to 667 s each on 16 vCPUs (AMD EPYC, Intel Xeon).", "r²SCAN+rVV10 levels of a slab (104 atoms): 63 s on 16 vCPUs (Intel Xeon)."]}